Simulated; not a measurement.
{"formula": "RbPuGeS4", "space_group": "P-1", "property": "band gap", "method": {"name": "HSE06, without phonons or spin–orbit coupling", "program": "dft", "known_error": "We have no test on such magnets, and in our tests on four magnetic dioxides of actinides HSE06 missed the measured gap by 0.3 eV on average."}, "notes": ["Spin–orbit coupling, which is left out, splits a partly filled f shell, and may change this gap markedly.", "The remaining notes are on the crystal's structure and ground state.", "A partly filled 5f shell has several states in r²SCAN, and a calculation can end in one that is up to 0.1 eV per atom above the lowest, with another gap and another ranking of the magnetic orders. An order of the 5f electrons can distort a crystal far more here than it really does: in our tests it strained a cubic one by 3.5%.", "r²SCAN puts the filled 5f levels of plutonium too high and the empty ones too low, so the real gap may be much wider than r²SCAN's.", "r²SCAN+rVV10 can choose the wrong magnetic order, or give one to a crystal that really has none."], "caution": "The crystal's structure or ground state is in some doubt; see the notes after the results.", "structure": {"cell": {"a": 6.583, "b": 6.702, "c": 8.9, "alpha": 89.36, "beta": 71.72, "gamma": 84.15}, "sites": [["Rb", "2i", 0.2376, 0.2517, 0.0602], ["Pu", "2i", 0.2669, 0.2901, 0.5507], ["Ge", "2i", 0.2803, 0.7504, 0.3235], ["S", "2i", 0.0759, 0.7676, 0.171], ["S", "2i", 0.0787, 0.7237, 0.5737], ["S", "2i", 0.4783, 0.5165, 0.7241], ["S", "2i", 0.488, 0.995, 0.3]], "relaxed_in": "r²SCAN+rVV10", "starting_structure": "a calculated one from the Alexandria database"}, "values": {"band_gap_eV": 2.88, "gap_type": "direct", "valence_top_at": "Γ", "conduction_bottom_at": "Γ", "least_direct_gap_eV": 2.88, "band_gap_with_spin_orbit_eV": null}, "ground_state": {"method": "r²SCAN+rVV10", "program": "dft", "energy_above_hull_meV_per_atom": 0, "band_gap_eV": 0.81, "band_gap_with_spin_orbit_eV": 0.64, "magnetic_order": "ferromagnetic", "kind_of_order_is_decided_in_this_method": false}, "notes_on_the_results": {"notes": ["Both edges belong to the majority spin.", "HSE06 with spin–orbit coupling isn't set up here for magnets. The change that the coupling makes in r²SCAN+rVV10 would leave a gap of 2.71 eV, but what it does to this partly filled shell there needn't hold in HSE06.", "The remaining notes are on the crystal's structure and ground state.", "The crystal's relaxation began in space group P2_1/m with 14 atoms in the primitive cell, and didn't keep that symmetry.", "The ground state's moments on plutonium are the spins alone, without the orbital moments that spin–orbit coupling brings. The real moments on plutonium, and their order, may be quite different, or they may vanish.", "The magnetic order is undecided, since an order that lay near or below parallel spins in rougher runs has no final run on this structure."]}, "run_times": {"this_property": ["HSE06 single point with band energies, with its SCF unconverged, 2 runs (14 atoms, 24 k-points, bands at 5 k-points, spin-polarised): 94 s to 3.0 min each on 16 vCPUs.", "PBEsol+U single point, 2 runs (14 atoms, 12 k-points, spin-polarised): 16 to 57 s each on 4 vCPUs (Intel Xeon).", "PBEsol+U search for the lowest filling of the orbitals (14 atoms, 12 k-points, spin-polarised, light settings): 83 s on 4 vCPUs (Intel Xeon).", "HSE06 single point with band energies (14 atoms, 24 k-points, bands at 5 k-points, spin-polarised): 24 min on 16 vCPUs (Intel Xeon).", "Together these used 7.8 vCPU-hours."]}}